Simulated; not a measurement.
{"formula": "C10H14Cu2I2N4Se2", "space_group": "P2_1/c", "property": "Bader charges", "method": {"name": "r²SCAN+rVV10, with Bader's analysis of the density", "program": "our DFT code", "known_error": "In our tests on over 100 crystals, our DFT code's and VASP's mean charges of an element differed by 0.01 e in the median, and by about 0.3 e at most, in perchlorates, where our DFT code's match a calculation with all the electrons."}, "notes": ["Sites are numbered by element in the order of the structure's list, and are given only where an element's atoms differ by 0.05 e or more.", "A Bader charge is not an oxidation state: in a salt it's usually smaller, and in an alloy it also counts how the atoms share the space.", "Our own script averages the atoms' charges, and gives any maximum of the density on a bond between two like atoms of a non-metal or metalloid to those atoms.", "The values leave out spin–orbit coupling.", "The remaining notes are on the crystal's structure and ground state.", "r²SCAN binds monovalent Cu in halides too weakly against divalent Cu and the metal, by 0.3 to 0.5 eV for each Cu atom in our tests against measurement. So it makes the real CuCl, CuBr and CuI unstable, and halides with less Cu too stable.", "r²SCAN+rVV10 puts Cu's and Ag's filled d levels too high, so such a compound's gap is typically 0.6 to 1.1 eV too narrow, and can close."], "structure": {"cell": {"a": 9.788, "b": 10.547, "c": 7.909, "beta": 102.94}, "sites": [["Cu", "4e", 0.0642, 0.1213, 0.0348], ["C", "4e", 0.0485, 0.5316, 0.9493], ["C", "4e", 0.2384, 0.1262, 0.4576], ["C", "4e", 0.295, 0.5443, 0.1259], ["C", "4e", 0.4098, 0.0313, 0.6495], ["C", "4e", 0.4634, 0.2432, 0.5334], ["N", "4e", 0.1905, 0.0152, 0.5072], ["N", "4e", 0.3733, 0.1358, 0.5443], ["H", "4e", 0.0135, 0.5117, 0.8108], ["H", "4e", 0.0518, 0.634, 0.9702], ["H", "4e", 0.2768, 0.634, 0.182], ["H", "4e", 0.4188, 0.171, 0.0765], ["H", "4e", 0.4331, 0.7234, 0.8864], ["H", "4e", 0.4719, 0.243, 0.8996], ["H", "4e", 0.5136, 0.0214, 0.7307], ["Se", "4e", 0.1381, 0.2454, 0.3057], ["I", "4e", 0.209, 0.591, 0.5619]], "relaxed_in": "r²SCAN+rVV10", "starting_structure": "a measured one from the Crystallography Open Database"}, "values": {"mean_charges_e": {"Cu": 0.39, "C": 0.46, "N": -1.33, "H": 0.09, "Se": -0.14, "I": -0.54}, "charges_of_unlike_sites_e": {"C1": 0.35, "C2": 0.86, "C3": 0.4, "C4": 0.38, "C5": 0.33, "H1": 0.08, "H2": 0.08, "H3": 0.14, "H4": 0.07, "H5": 0.07, "H6": 0.06, "H7": 0.13}, "mean_basin_volumes_Å3": {"Cu": 14.9, "C": 9.1, "N": 10.7, "H": 6.0, "Se": 27.8, "I": 46.8}}, "ground_state": {"method": "r²SCAN+rVV10", "program": "our DFT code", "energy_above_hull_meV_per_atom": 210, "magnetic_order": "none"}, "run_times": {"this_property": ["Our DFT code, r²SCAN+rVV10 single point with Bader charges (68 atoms, 48 k-points): 49 s on 16 vCPUs (AMD EPYC)."]}}